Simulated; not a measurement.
{"formula": "Rb2Na2BaBi2", "space_group": "R-3m", "property": "relaxed structure and formation energy", "method": {"name": "r²SCAN+rVV10", "program": "our DFT code"}, "notes": ["A learned potential took the relaxation's first steps, and DFT finished it. No distortion of lower symmetry was looked for, except any that an order of spins or orbitals brings, so the crystal may be unstable against one.", "The values with spin–orbit coupling rest on a further run, with no atom moved. All the others leave it out. In our tests on six compounds, our DFT code and VASP differed by 0.01 eV per atom on average in the coupling's effect on the formation energy.", "The hull is built from a list of measured and predicted phases of these elements, in the same method. Most of those were relaxed by a learned potential and then loosely by DFT, which in a few left the potential's cell as it was.", "Without spin–orbit coupling, which lowers free atoms of Tl, Pb, Bi and Po, the cohesive energy is too high.", "The formation energy is relative to bcc Rb, bcc Na, bcc Ba and rhombohedral Bi.", "Our list of phases has no other structure of this formula, so none was compared.", "Its two gaps alone don't show whether spin–orbit coupling has inverted the bands.", "Without spin–orbit coupling, the gap in r²SCAN+rVV10 of a compound of Pb, Bi or Po can be far wider than the real one, as it is in PbTe and Bi₂Te₃.", "With spin–orbit coupling a gap in r²SCAN+rVV10 is usually too narrow, unless the bands are inverted, so it needn't be nearer the real one than the gap without."], "caution": "Some of these results are doubtful; see the notes after them.", "values": {"formation_energy_eV_per_atom": -0.681, "energy_above_hull_meV_per_atom": 24, "cohesive_energy_eV_per_atom": 2.29, "band_gap_eV": 0.6, "gap_is_direct": false, "least_direct_gap_eV": 0.71, "density_g_per_cm3": 4.72, "volume_Å3_per_atom": 38.8, "magnetic_order": "none", "formation_energy_with_spin_orbit_eV_per_atom": -0.667, "band_gap_with_spin_orbit_eV": 0.12, "least_direct_gap_with_spin_orbit_eV": 0.26, "dimensions_of_bonding": 3, "is_polar": false, "nearest_neighbours_Å": {"Na–Bi": 3.24, "Na–Ba": 3.63, "Rb–Rb": 3.79}, "neighbours": {"Rb": "3 Rb at 3.79 Å, 4 Bi (3 at 3.81 and 1 at 4.01 Å), 3 Na at 4.00 Å and 1 Ba at 4.03 Å", "Na": "4 Bi (3 at 3.24 and 1 at 3.67 Å), 3 Ba at 3.63 Å and 3 Rb at 4.00 Å", "Ba": "6 Na at 3.63 Å, 6 Bi at 3.80 Å and 2 Rb at 4.03 Å", "Bi": "4 Na (3 at 3.24 and 1 at 3.67 Å), 3 Ba at 3.80 Å and 4 Rb (3 at 3.81 and 1 at 4.01 Å)"}, "lowest_mixture_of_other_formulas": [{"formula": "Rb2NaBi", "space_group": "P6_3/mmc", "share_of_atoms": 0.571, "formation_energy_eV_per_atom": -0.506, "structure_is_from": "OQMD"}, {"formula": "NaBaBi", "space_group": "P-62m", "share_of_atoms": 0.429, "formation_energy_eV_per_atom": -0.97, "structure_is_from": "the Materials Project"}], "energy_above_that_mixture_meV_per_atom": 24}, "structure": {"cell": {"a": 5.588, "c": 30.134}, "sites": [["Rb", "6c", 0, 0, 0.1336], ["Na", "6c", 0, 0, 0.3887], ["Ba", "3a", 0, 0, 0], ["Bi", "6c", 0, 0, 0.2668]], "relaxed_in": "r²SCAN+rVV10", "before_relaxation": {"source": "a calculated one from the Alexandria database", "space_group": "R-3m", "cell": {"a": 5.66, "c": 31.348}, "sites": [["Rb", "6c", 0, 0, 0.1312], ["Na", "6c", 0, 0, 0.3889], ["Ba", "3a", 0, 0, 0], ["Bi", "6c", 0, 0, 0.2675]]}}, "notes_on_the_results": {"notes": ["With a gap as narrow as this crystal's, r²SCAN+rVV10 can put the wrong valley lowest, as it does in Ge.", "No moments survive from a start with parallel spins.", "The band gap is indirect, from the zone-boundary point k = (0, 0, 1.5) to Γ. The least direct gap lies at Γ. Here k is in the reciprocal axes of the conventional cell."], "on_the_method": {"known_error": "On compounds with a large volume per atom in our tests, it missed measured formation enthalpies by 0.06 eV per atom and volumes by 1.7% on average. Its competing phases and elements may have used any of our builds. Put on one zero, their energies agreed within 0.13 meV per atom in nine of ten, but about one magnetic run in fifty ended in another state."}}, "run_times": {"relaxation_and_ground_state": ["The learned potential PET-MAD, first guess at the structure, which DFT may not use (7 atoms): 8 s on 4 vCPUs (AMD EPYC).", "Our DFT code, r²SCAN+rVV10 single point, 2 runs (7 atoms): 6 s (49 k-points) and 12 s (32 k-points, spin-polarised) on 4 vCPUs (Intel Xeon).", "Our DFT code, r²SCAN+rVV10 relaxation (7 atoms, 75 k-points, 6 steps): 17 s on 4 vCPUs (Intel Xeon).", "Our DFT code, r²SCAN+rVV10 relaxation (7 atoms, 196 k-points, 3 steps): 12 s on 16 vCPUs (Intel Xeon).", "Our DFT code, r²SCAN+rVV10 single point with band energies (7 atoms, 100 k-points, bands at 68 k-points): 7 s on 16 vCPUs (AMD EPYC).", "Our DFT code, r²SCAN+rVV10 single point with band energies, 2 runs (7 atoms, 100 k-points): 8 s (bands at 7 k-points) and 9 s (bands at 13 k-points) on 4 vCPUs (Intel Xeon).", "Our DFT code, r²SCAN+rVV10+SOC single point with band energies, 2 runs (7 atoms, 49 k-points): 10 s (bands at 9 k-points) and 11 s (with a search for the band edges over many further k-points) on 16 vCPUs (Intel Xeon).", "Together these used 15 vCPU-minutes."]}}